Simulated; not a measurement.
{"formula": "SrAu2GeS4", "space_group": "I222", "property": "large polarons", "method": {"name": "r²SCAN+rVV10, by Fröhlich's model and Feynman's solution of it, from the band masses, the Born charges and the vibrations at Γ, with the response to a field in r²SCAN", "program": "dft", "known_error": "In our tests on six simple semiconductors and halides, the electrons' coupling lay within 20% of the value that follows from measurements in five (listed by Devreese, arXiv:cond-mat/0004497) and was half of it in CuCl (whose measured phonon we took from memory), and holes, edges of d or f bands and compounds of Pb, Bi or Po weren't tested."}, "notes": ["Spin–orbit coupling is left out. Where an edge is made of the levels of Au, other than s levels, it can change that carrier's mass severalfold, and the other values change with the mass.", "Masses are in electron masses, at the polar phonons' energy from each band edge, and α is the Fröhlich coupling. The model leaves out short-range forces, which can trap a carrier whatever its α.", "Here k is in the reciprocal vectors of the cell that is given."], "caution": "Some of these results are doubtful; see the notes after them.", "values": {"electron_frohlich_coupling": null, "electron_polaron_binding_meV": null, "electron_polaron_mass_m_e": null, "hole_frohlich_coupling": null, "hole_polaron_binding_meV": null, "hole_polaron_mass_m_e": null, "mean_longitudinal_polar_phonon_meV": null}, "structure": {"cell": {"a": 6.351, "b": 7.498, "c": 7.934}, "sites": [["Sr", "2a", 0, 0, 0], ["Au", "4h", 0.5, 0.3054, 0], ["Ge", "2d", 0, 0.5, 0], ["S", "8k", 0.1982, 0.3243, 0.1648]], "relaxed_in": "r²SCAN+rVV10", "starting_structure": "a calculated one from the Alexandria database"}, "ground_state": {"method": "r²SCAN+rVV10", "program": "dft", "energy_above_hull_meV_per_atom": 25, "magnetic_order": "none"}, "notes_on_the_results": {"notes": ["A polar vibration is so soft that the coupling depends on small errors in the forces. The lowest polar one lies at 32 cm⁻¹, and its kinetic energy is 73% Sr and 17% Au. Adding (2.5 meV)² to the square of each vibration's energy changes the coupling by more than our limit of 8%.", "ε∞ is 6.31 and ε₀ is 14.2, and 1/ε∞ − 1/ε₀, as a mean over directions, is 0.0851. The longitudinal polar modes that screen most lie between 5 and 48 meV. One mean stands for them only roughly. Of all this, only ε∞ counts as a value.", "Electrons, at Γ: the conductivity mass is 0.30, and α uses ⟨√m⟩² = 0.31. Summed over the polar modes, α is 1.66, and with a mean phonon of 13 meV the length √(ħ/2mω) is 30.6 Å. The polaron is bound by 22.6 meV, and its mass is 0.41. None of these numbers for the electrons counts as a value, since they rest on that soft vibration.", "Holes, at the zone-boundary point k = (0, 0, 1): the conductivity mass is 0.50, and α uses ⟨√m⟩² = 0.57. Summed over the polar modes, α is 2.18, and with a mean phonon of 14 meV the length √(ħ/2mω) is 22.2 Å. The polaron is bound by 30.3 meV, and its mass is 0.86. With the band's anisotropy, the coupling is taken to add to the polaron's mass as α = 2.66 would in a round band. By direction and band, the masses run from about 0.31 to 1.9 or more, so one mass stands for them only roughly. None of these numbers for the holes counts as a value, since they rest on that soft vibration.", "With so narrow a calculated gap, ε∞ and a light band's mass can be far off, and the polarons' values with them.", "The remaining notes are on the crystal's structure and ground state.", "At its size, the gap in r²SCAN+rVV10 is typically 20 to 40% too narrow, by our tests, and can be under half the real one."]}, "run_times": {"this_property": ["r²SCAN+rVV10 finite-difference Γ-point phonons with their ground state (8 atoms, 5×5×5 k-mesh): 59 s on 16 vCPUs (AMD EPYC).", "r²SCAN DFPT permittivity and Born charges with their ground state (8 atoms, 5×5×5 k-mesh, further k-points of its own for the field's response): 23 s on 16 vCPUs (AMD EPYC).", "r²SCAN+rVV10 single point with band energies, 2 runs (8 atoms, 5×5×5 k-mesh, bands at 56 k-points): 17 to 20 s each on 4 vCPUs (AMD EPYC).", "Together these used 24 vCPU-minutes."]}}